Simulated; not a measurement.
{"formula": "KSrCrBr6", "space_group": "P-31c", "property": "refractive index and optical absorption", "method": {"name": "r²SCAN+U+rVV10 by independent particles, moved to HSE06's gap, without excitons, local fields, phonons or spin–orbit coupling", "program": "dft", "known_error": "We have no test on magnets, and in our tests on 54 other crystals with direct gaps over 1.2 eV, it missed the refractive index measured below the gap by 3% on average."}, "notes": ["In a magnet one shift for all transitions is crude, and those within an ion's own shell, which colour many such crystals, are missing.", "The onsets share the error of HSE06's gap. In our tests on 44 magnetic insulators of 3d metals, HSE06 missed the measured gap, mostly an edge of absorption, by 0.7 eV on average, and was usually too wide.", "The remaining notes are on the crystal's structure and ground state.", "In our tests on five chlorides and bromides, the gap in r²SCAN with a U was up to 1.5 eV too narrow.", "r²SCAN+U+rVV10 can choose the wrong magnetic order, or give one to a crystal that really has none."], "caution": "The crystal's structure or ground state is in some doubt; see the notes after the results.", "values": {"refractive_index_at_long_wavelengths": 1.82, "electronic_permittivity": 3.31, "refractive_index_at_589_nm": 1.88, "refractive_index_at_589_nm_by_polarisation": {"across c": 1.89, "along c": 1.87}, "birefringence_at_long_wavelengths": 0.015, "birefringence_at_589_nm": 0.015, "abbe_number": 16, "onset_of_direct_absorption_at_1_per_μm_eV": 3.33, "onset_above_band_gap_eV": 0.07, "onset_of_direct_absorption_at_10_per_μm_eV": 3.72, "direct_absorption_at_589_nm_per_μm": 0, "efficiency_of_an_ideal_solar_cell_0.5_μm_thick_by_direct_absorption_percent": 2.1}, "structure": {"cell": {"a": 7.347, "c": 12.895}, "sites": [["K", "2b", 0, 0, 0], ["Sr", "2c", "1/3", "2/3", 0.25], ["Cr", "2d", "2/3", "1/3", 0.25], ["Br", "12i", 0.0515, 0.3922, 0.6341]], "relaxed_in": "r²SCAN+U+rVV10 (U = 1 eV on Cr)", "starting_structure": "a calculated one from the Alexandria database"}, "ground_state": {"method": "r²SCAN+U+rVV10", "program": "dft", "energy_above_hull_meV_per_atom": 62, "magnetic_order": "ferromagnetic", "kind_of_order_is_decided_in_this_method": false}, "notes_on_the_results": {"notes": ["Every transition is moved up by 0.93 eV, which makes the least direct gap 3.30 eV, as in HSE06. The band gap in HSE06 is 3.25 eV, and without phonons nothing is absorbed between the two.", "The transition across r²SCAN+U+rVV10's least direct gap, at M, is forbidden or nearly so: its Kane energy 2|p|²/m is under 0.01 eV. The first transition at that point whose mean Kane energy is 1 eV or more lies 0.66 eV higher.", "Up to 10 eV, the mean ε₂, smoothed by 0.1 eV, has peaks of 2.2 at 4.0 eV, 6.3 at 5.6 eV, 2.6 at 7.3 eV and 4.4 at 9.5 eV.", "The remaining notes are on the crystal's structure and ground state.", "The magnetic order is undecided, since the lowest states are too close to rank with confidence. The spins lie 7.3 Å or more apart and hardly couple, so they would be paramagnetic at all but the lowest temperatures."]}, "run_times": {"this_property": ["HSE06 single point with band energies (18 atoms, 18 k-points, bands at 5 k-points, spin-polarised): 41 s on 16 vCPUs (AMD EPYC).", "r²SCAN+U+rVV10 single point with independent-particle optics (18 atoms, 108 k-points, 202 bands, k·p interpolation between the k-points, spin-polarised): 34 s on 16 vCPUs (AMD EPYC).", "r²SCAN+U+rVV10 single point with independent-particle optics (18 atoms, 108 k-points, 1 k-point for the optics, 56 empty bands, spin-polarised): 87 s on 16 vCPUs (Intel Xeon).", "Together these used 43 vCPU-minutes."]}}